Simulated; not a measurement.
{"defect": "a dangling bond on Si, backed by two C and one N", "passivant": "SH", "place": "0.7 Å into the 4H-SiC from interface 2, 4H-SiC(11-20) under nitrided SiO₂", "stack": "nitrided SiO₂ on 4H-SiC(11-20)", "series": ["one dangling bond's passivants (at H164, a dangling bond on Si, backed by two C and one N) in a stack of nitrided SiO₂ on 4H-SiC(11-20), by the passivant", "SH on the dangling bonds in a stack of nitrided SiO₂ on 4H-SiC(11-20)"], "model": "The clean cell has 251 atoms and is 10.7 × 10.1 Å in the plane. It repeats 15 Å of 4H-SiC and 12 Å of amorphous SiO₂, with no vacuum. In the plane the 4H-SiC has r²SCAN's lattice constant (a = 3.078 Å). The film is one small, fully bonded network of about 2.3 g/cm³, which stands in for the glass. Each face has seven Si–O and one C–Si bonds to the film, with six threefold N atoms in place of C. The cell is one of 48 networks that were annealed by switching bonds under a model of springs, with four H atoms on chosen sorts of site. The learned potential PET-MAD relaxed the lowest, and r²SCAN chose among eight for a low energy, a clean gap, a small field in the channel and a usual density. The cell was aged until 47 anneals and pushes with PET-MAD proposed nothing that r²SCAN put 0.01 eV lower. r²SCAN then relaxed its atoms and its period. A real interface has many local structures, and this is only one.", "method": "Plane-wave PAW DFT in our DFT code, with waves that fade out about a cutoff of 510 eV and end at 561, the one k-point (¼, ¼, ¼) and 0.01 eV of Gaussian smearing. The meta-GGA r²SCAN and the screened hybrid HSE06 each relaxed all the atoms, at a fixed lattice. The learned potential PET-MAD, which knows no charge, relaxed 12 starts of the bare defect and 48 with the passivant, and proposed their forms. Rough neutral single points, and then the relaxed states' orbitals, suggested which charges could be stable with the Fermi level between about -1.6 and 4.7 eV on HSE06's scale below. No charge past ±4 was tried, nor past ±2 in a cell that differs from the clean one only by an O atom or an added H. r²SCAN relaxed the likeliest forms, and any that were built by rule, with the charge +1, 0 or −1 when bare and +2, +1 or 0 with the passivant. In each charge that the passivated one held, it also relaxed any new form among the lowest two that another learned potential found from those forms and 32 or more distortions. For the passivated defect that search had two rounds, whose starts and forms are counted together, repeats included. The second had more and other distortions, and handed up to twice as many forms to r²SCAN. HSE06 relaxed the lowest of them, and further starts. Each charge's lowest state was then solved again with a free spin and a search for lower electronic states. A charge counts only if it stays at the defect, and its periodic images are removed by this study's own solution of Komsa and Pasquarello's model for layered dielectrics. The single points are only of the charges that HSE06 holds. So small a cell can't show a shallow level. A layer's band edges are calculated apart, in the same functional on a k-mesh, and lined up by the potential at its inner atoms. They are the bulk material's, and lack a thin layer's confinement, though a monolayer's are those of the lone sheet. A crystal's have r²SCAN's shift from spin–orbit coupling, which nothing else has, and a glass's lie in the tails of its bands. No energy has vibrations or temperature.", "known_errors": "Against 10 measured activation energies of H₂'s reaction with dangling bonds and of the H's loss, with zero-point terms, HSE06 was 0.35 eV off on average (16% of their size). That missed our marks, but beat predicting no change between like cases. The others' mean misses were: HISS 0.36 eV (17%), r²SCAN 0.39 eV (18%). At the Si and Ge of a channel, its barriers counted from H₂ in the gas were on average 0.33 eV too low (21%), and its energies to free an H atom 0.48 eV too high (18%). Some of the measured barriers count from H₂ dissolved in the oxide, which could move that first error by 0.1 eV (6%) either way. Those are all in Si, SiGe, SiC or SiO₂, and no other material's, passivant's or step's energy was checked. r²SCAN's anharmonic X–H stretches were on average 2.6% from 12 measured ones, some of them on free surfaces. That failed our check, as it did no better between like cases than predicting no change. Against 10 measured levels of dangling bonds at Si and SiC under SiO₂, HSE06 was 0.58 eV off on average (28% of the gap). That failed our check, as it did no better between like cases than predicting no change. On Si its +1/0 levels were on average 0.31 eV too low (28%), and its 0/−1 levels 0.13 eV too high (12%). On SiC those of a C adatom over a second-layer C, which may not be the measured centre, were 2.01 eV too high (62%). On the hollow site, which was tried afterwards, its +1/0 level was 0.43 eV too low (13%), and its 0/−1 level 0.92 eV too high (28%). Against 46 measured levels of main-group defects in bulk crystals, placed in the middle of such stacks' channels, HSE06 gave a value for 43, and was 0.13 eV off on average (7% of the gap). That missed our marks, but beat predicting no change between like cases. Against 24 measured levels of transition metals placed likewise, HSE06 was 0.18 eV off on average (13% of the gap). That passed our check. Against 9 measured levels in insulators, which are less surely assigned, HSE06 gave a value for 7, and was 0.54 eV off on average (8% of the insulator's calculated gap), mostly too low. That missed our marks, but beat predicting no change between like cases. Against 36 measured valence offsets at insulators, HSE06 was 0.73 eV off on average (36% of their size), mostly too low. That missed our marks, but beat predicting no change between like cases. HSE06's isotropic hyperfine couplings were a median of 22% from 9 measured ones. That missed our marks, but beat predicting no change between like cases. A 4×4 k-mesh moved r²SCAN's formation energies of seven defects by up to 0.03 eV (about 1%) in a stack on Si that is 12 Å wide, and a Si vacancy's by 0.18 eV (about 5%) in one of 11 Å. The search for forms had one round unless the method says two, and it can miss a lower one, above all in a glass. After one round, a harder search put some charge over 0.1 eV lower in r²SCAN in 18 of 70 random defects, by 0.55 eV on average (19% of those formation energies) and up to 1.3. After two, a third round did so in 8 of 50 others, by 0.47 eV on average (23% of those formation energies) and up to 1.0. A state with fewer than two unpaired electrons had our DFT code's light search for lower electronic states, and its standard one lowered none of 180 such states. In 139 defects, VASP's r²SCAN levels on the same structures differed by 0.02 eV on average (0.8% of the first layer's HSE06 gap). In 73 cases drawn at random, a wider search from another seed found a passivated form over 0.1 eV lower in r²SCAN for 21, by up to 3.44 eV (74% of its binding energy). In 69 cases, VASP's r²SCAN binding energy on the same structures differed by 0.03 eV on average (0.5%).", "notes": ["The stack was built round an H atom at this site, so a larger passivant may have less room than one that was there as the insulator grew.", "In each charge the search preferred forms in which the passivant stays as a cap on that atom. One with other bonds can be lower.", "With the passivant: The defect may have further levels in its own layer's wider gap, since a charge whose orbital lies in the bands of 4H-SiC can't be kept on it here.", "With the passivant: At a level outside the gap of 4H-SiC, one of the two charges would in time give its carrier to those bands. It stays at the defect here, since this thin cell's gap is wider or its own atoms hold it."], "conventions": "Edges, levels and orbitals count from each functional's own valence edge of 4H-SiC, where that layer comes nearest to the bare defect. A built-in field makes that edge vary with depth, which moves any energy that changes the charge. A binding energy is what it takes to remove the passivant, and a reaction energy is negative where passivation gives energy off. A solid element has its r²SCAN structure, a dense k-mesh, and no spin unless it's Cr, Mn, Fe, Co or Ni. An energy at an edge or at mid-gap has the Fermi level there in 4H-SiC, and each defect in its lowest held charge. Atoms keep their numbers in the clean stack, added ones follow those, and z runs across the layers. Each near atom is at its periodic image nearest the defect, so a bond may cross the cell's edge. An IAO charge is an atom's charge in our DFT code's intrinsic atomic orbitals.", "band_edges_eV": {"HSE06": {"4H-SiC": {"valence": 0.0, "conduction": 3.13}, "amorphous SiO₂": {"valence": -2.6, "conduction": 4.88}}, "HISS": {"4H-SiC": {"valence": 0.0, "conduction": 3.67}, "amorphous SiO₂": {"valence": -2.97, "conduction": 5.57}}, "TASK": {"4H-SiC": {"valence": 0.0, "conduction": 2.96}, "amorphous SiO₂": {"valence": -2.42, "conduction": 6.07}}, "r²SCAN": {"4H-SiC": {"valence": 0.0, "conduction": 2.6}, "amorphous SiO₂": {"valence": -2.16, "conduction": 4.2}}, "G₀W₀ from HSE06, in the bulk crystal, on HSE06's scale, with no like correction to the defect's levels": {"known_error": "G₀W₀'s edges aren't shown to be better than the hybrids'. It has no vertex terms or vibrations, its gap of Si is 1.41 eV, or 26% over the 1.12 measured at room temperature, and a start from r²SCAN made seven crystals' gaps 6 to 15% narrower.", "4H-SiC": {"valence": -0.68, "conduction": 3.01}}}, "binding_energy_eV": {"against a free SH radical": {"with both in charge +1": {"HSE06": 0.97, "HISS": 0.74}, "with both in charge 0": {"HSE06": 2.64, "HISS": 2.75, "r²SCAN": 2.79}, "at the valence edge": {"HSE06": 1.23, "HISS": 1.09, "r²SCAN": 1.86}, "at mid-gap": {"HSE06": 2.64, "HISS": 2.75, "r²SCAN": 2.79}, "at the conduction edge": {"HSE06": 2.27, "HISS": 2.3, "r²SCAN": 2.56}}}, "reaction_energy_at_mid-gap_eV": {"exchanging atoms with orthorhombic S₈ and H₂ molecules": {"HSE06": -1.29, "HISS": -1.51, "r²SCAN": -1.35}, "from H₂S, giving off 1/2 H₂": {"HSE06": -0.86, "HISS": -1.01, "r²SCAN": -1.06}}, "effect on the gap of 4H-SiC": {"bare, it has a deep level in the gap; with the passivant, it is neutral across the gap": ["HSE06", "HISS", "TASK", "r²SCAN"]}, "lowest_held_charges_as_the_Fermi_level_rises_through_that_gap": {"bare": {"HSE06": ["+1", "0", "−1"], "HISS": ["+1", "0", "−1"], "TASK": ["+1", "0", "−1"], "r²SCAN": ["+1", "0", "−1"]}, "passivated": {"HSE06": ["0"], "HISS": ["0"], "TASK": ["0"], "r²SCAN": ["0"]}}, "charge_transition_levels_eV": {"bare": {"+1/0": {"HSE06": 1.41, "HISS": 1.66, "TASK": 1.07, "r²SCAN": 0.93}, "0/−1": {"HSE06": 2.77, "HISS": 3.23, "TASK": 2.63, "r²SCAN": 2.37}}, "passivated": {"+1/0": {"HSE06": -0.26, "HISS": -0.35}}}, "agreement_of_the_functionals": {"spread_of_the_binding_energy_at_mid-gap": "0.15 eV, or 6% of HSE06's binding energy", "all_give_the_reaction_with_the_elements_one_sign": true}, "bare_at_mid-gap_in_HSE06": [{"charge": "0", "net_spin_moment_mu_B": 1, "atoms": [{"atom": "Si1", "bonds_angstrom": {"N2": 1.78, "C20": 1.91, "C8": 1.935}, "bond_angles_degrees": [106.2, 108.5, 115.8], "iao_charge": 0.86, "iao_charge_in_the_clean_stack": 1.02}], "largest_move_of_a_host_atom_angstrom": {"within 5 Å": 0.01, "beyond": 0.01}, "hirshfeld_spins": {"Si1": 0.6}, "hyperfine_couplings_MHz": [{"atom": "Si1", "isotope": "Si-29", "isotropic": -722.8, "principal_values": [-861.8, -653.7, -652.9]}, {"atom": "C20", "isotope": "C-13", "isotropic": 35.4, "principal_values": [29.4, 29.8, 47.1]}, {"atom": "C8", "isotope": "C-13", "isotropic": 34.1, "principal_values": [28.0, 28.3, 46.1]}, {"atom": "Si21", "isotope": "Si-29", "isotropic": -26.0, "principal_values": [-31.3, -23.6, -23.0]}], "localised_orbitals": [{"eV": 0.82, "spin": "up", "filling": 1.0, "share_on_the_near_atoms": 0.86, "largest_shares": {"Si1": 0.5, "C20": 0.09, "C8": 0.08}}, {"eV": 3.35, "spin": "down", "filling": 0.0, "share_on_the_near_atoms": 0.79, "largest_shares": {"Si1": 0.46}}], "included_correction_for_periodic_images_eV": 0.0}], "passivated_in_HSE06": [{"charge": "+1", "net_spin_moment_mu_B": 1, "atoms": [{"atom": "S252", "bonds_angstrom": {"H253": 1.353, "Si1": 2.122}, "bond_angles_degrees": [93.3], "iao_charge": -0.09}, {"atom": "H253", "bonds_angstrom": {"S252": 1.353}, "iao_charge": 0.14}, {"atom": "Si1", "bonds_angstrom": {"N2": 1.761, "C20": 1.892, "C8": 1.913, "S252": 2.122}, "bond_angles_degrees": [104.8, 105.6, 107.8, 110.0, 110.4, 117.4], "iao_charge": 1.09, "iao_charge_in_the_clean_stack": 1.02}], "new_bonds_angstrom": {"Si1–S252": 2.12, "S252–H253": 1.35}, "largest_move_of_a_host_atom_angstrom": {"within 5 Å": 0.23, "beyond": 0.1}, "hirshfeld_spins": {"S252": 0.27}, "hyperfine_couplings_MHz": [{"atom": "S252", "isotope": "S-33", "isotropic": 12.6, "principal_values": [-19.0, -17.7, 74.5]}, {"atom": "H253", "isotope": "H-1", "isotropic": -13.1, "principal_values": [-20.4, -13.4, -5.4]}, {"atom": "O207", "isotope": "O-17", "isotropic": -3.1, "principal_values": [-9.0, -0.2, -0.2]}, {"atom": "O210", "isotope": "O-17", "isotropic": -3.6, "principal_values": [-8.6, -1.1, -1.1]}], "localised_orbitals": [{"eV": -0.44, "spin": "down", "filling": 1.0, "share_on_the_near_atoms": 0.47, "largest_shares": {"S252": 0.32}}, {"eV": -0.34, "spin": "down", "filling": 0.0, "share_on_the_near_atoms": 0.37, "largest_shares": {"S252": 0.24}}], "included_correction_for_periodic_images_eV": -0.07}, {"charge": "0", "net_spin_moment_mu_B": 0, "atoms": [{"atom": "S252", "bonds_angstrom": {"H253": 1.345, "Si1": 2.091}, "bond_angles_degrees": [92.6], "iao_charge": -0.27}, {"atom": "H253", "bonds_angstrom": {"S252": 1.345}, "iao_charge": 0.12}, {"atom": "Si1", "bonds_angstrom": {"N2": 1.772, "C20": 1.9, "C8": 1.926, "S252": 2.091}, "bond_angles_degrees": [106.1, 106.7, 107.7, 109.5, 110.3, 116.3], "iao_charge": 1.08, "iao_charge_in_the_clean_stack": 1.02}], "new_bonds_angstrom": {"Si1–S252": 2.09, "S252–H253": 1.35}, "largest_move_of_a_host_atom_angstrom": {"within 5 Å": 0.3, "beyond": 0.12}, "localised_orbitals": [{"eV": -0.46, "spin": "both", "filling": 1.0, "share_on_the_near_atoms": 0.61, "largest_shares": {"S252": 0.41}}], "included_correction_for_periodic_images_eV": 0.0, "near_atoms_angstrom": {"S252": [0.02, -0.22, -0.78], "H253": [-1.15, 0.0, -0.16], "Si1": [1.13, 0.22, 0.94], "C20": [0.21, -0.55, 2.42], "N2": [1.04, 1.98, 1.14], "O210": [-1.22, 2.5, -0.5], "Si29": [-1.58, 0.09, 2.46], "Si11": [-0.54, 2.73, 0.96], "N16": [-2.64, -0.55, 1.19], "C8": [2.89, -0.54, 0.81], "O207": [-1.68, -2.55, -0.36], "O245": [1.81, -1.65, -2.42], "Si19": [0.24, -2.44, 2.44], "O229": [1.39, 0.86, -3.07], "O197": [-2.22, -0.97, -2.56], "Si15": [-2.52, -2.32, 1.01], "Si179": [-1.83, -2.41, -1.95], "Si7": [2.8, -2.51, 0.86], "Si17": [1.99, 2.6, 2.48], "Si33": [1.09, 0.07, 4.0], "Si21": [3.75, 0.07, 2.47]}}], "hydrogen's_vibrations_in_r²SCAN": {"charge": "0", "stretches_with_only_that_bond's_atoms_moving_per_cm": [{"bond": "S252–H253", "length_angstrom": 1.348, "with_H": {"harmonic": 2566, "anharmonic_fundamental": 2423}, "with_D": {"harmonic": 1842, "anharmonic_fundamental": 1769}}]}, "higher_forms_with_the_passivant": {"charge 0": {"r²SCAN": [{"eV_higher": 0.05, "net_spin_moment_mu_B": 0, "new_bonds_angstrom": {"Si1–S252": 2.08, "S252–H253": 1.34}}]}}, "charges_tried_and_not_held_with_the_passivant": {"HSE06": {"+2": "a hole lay in the stack's own filled states, wholly or in part"}, "TASK": {"+1": "a hole lay in the stack's own filled states, wholly or in part"}, "r²SCAN": {"+2": "a hole lay in the stack's own filled states, wholly or in part", "+1": "a hole lay in the stack's own filled states, wholly or in part"}}, "run_times": ["r²SCAN relaxation in our DFT code, 5 runs (250 to 251 atoms): 35 to 96 s each on 16 vCPUs (AMD EPYC).", "search of the defect's forms with the learned potential PET-MAD, 3 runs (250 to 252 atoms): 278 to 384 s each on 16 vCPUs (AMD EPYC, Intel Xeon).", "r²SCAN single point with a search for lower states in our DFT code, 4 runs (250 to 251 atoms): 76 to 328 s each on 16 vCPUs (AMD EPYC, Intel Xeon).", "r²SCAN rough single points on the proposed forms in our DFT code, 4 runs (250 to 252 atoms): 27 to 153 s each on 16 vCPUs (Intel Xeon, Intel Xeon 6975P-C).", "HSE06 relaxation in our DFT code (251 atoms): 246 s on 16 vCPUs (AMD EPYC).", "HSE06 single point with a search for lower states in our DFT code, 4 runs (250 to 251 atoms): 25 to 39 s each on one H200.", "HSE06 relaxation in our DFT code, 3 runs (250 atoms): 13 to 22 s each on one H200.", "HISS single point with a search for lower states in our DFT code, 4 runs (250 to 251 atoms): 39 to 83 s each on one H200.", "TASK single point with a search for lower states in our DFT code, 4 runs (250 to 251 atoms): 71 to 154 s each on 16 vCPUs (AMD EPYC).", "r²SCAN relaxation in our DFT code, 11 runs (252 atoms): 10 to 21 s each on one H100.", "relaxations with a learned potential, and not DFT, 2 runs (252 atoms): 7 to 8 s each on one shared H100.", "r²SCAN single point with a search for lower states in our DFT code (252 atoms): 14 s on one H100.", "HSE06 relaxation in our DFT code, 3 runs (252 atoms): 14 to 33 s each on one H100.", "HSE06 single point with a search for lower states in our DFT code, 2 runs (252 atoms): 29 to 48 s each on one H100.", "HISS single point with a search for lower states in our DFT code, 2 runs (252 atoms): 42 to 73 s each on one H100.", "TASK single point with a search for lower states in our DFT code, 2 runs (252 atoms): 12 to 13 s each on one H100.", "r²SCAN displacements of hydrogen in our DFT code (252 atoms): 203 s on 16 vCPUs (Intel Xeon 6975P-C)."]}